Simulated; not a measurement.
{"formula": "InP", "space_group": "P6_3mc", "property": "shifts of the vibrations at Γ with pressure", "method": {"name": "harmonic modes at Γ, from force constants by displacements in r²SCAN+rVV10, in cells with 2% less and more volume, with the shape and atoms relaxed", "program": "The DFT code, with our own scripts for the modes and their slopes", "known_error": "In our tests on 14 insulators without moments, half of 62 measured slopes, all under 10 cm⁻¹ per GPa, were met within 0.4, and nine in ten within 1.1."}, "notes": ["A Grüneisen parameter is −d ln ν/d ln V, and a slope is that times the frequency over the bulk modulus, both at zero pressure and 0 K.", "In our tests, two codes' Grüneisen parameters differed by up to 0.15 for lines above 170 cm⁻¹, and mostly by up to 0.4 for those from 90 to 150, and none under 90 was compared. For a line near 90 cm⁻¹ that pressure softens fast, they were −5.9 and −4.4.", "Polar modes are taken at their transverse frequencies.", "The remaining notes are on the crystal's structure and ground state.", "The gap in r²SCAN+rVV10 is typically 20 to 30% too narrow, by our tests."], "values": {"highest_mode_slope_cm-1_per_GPa": 6.4, "highest_mode_gruneisen_parameter": 1.33, "least_gruneisen_parameter_of_modes_from_50_cm-1": -1.9, "modes": [{"frequency_cm-1": 52, "symmetry": "E2", "allowed_in": "Raman", "gruneisen_parameter": -1.9, "slope_cm-1_per_GPa": -1.4, "kinetic_energy_and_motion": "In 82%, P 18%"}, {"frequency_cm-1": 165, "symmetry": "B1", "allowed_in": "neither Raman nor infrared", "gruneisen_parameter": 0.9, "slope_cm-1_per_GPa": 2.0, "kinetic_energy_and_motion": "In 98%"}, {"frequency_cm-1": 298, "symmetry": "A1", "allowed_in": "Raman and infrared", "gruneisen_parameter": 1.38, "slope_cm-1_per_GPa": 5.8, "kinetic_energy_and_motion": "P 79%, In 21%; stretches In–P"}, {"frequency_cm-1": 302, "symmetry": "E1", "allowed_in": "Raman and infrared", "gruneisen_parameter": 1.29, "slope_cm-1_per_GPa": 5.5, "kinetic_energy_and_motion": "P 79%, In 21%; stretches In–P"}, {"frequency_cm-1": 302, "symmetry": "E2", "allowed_in": "Raman", "gruneisen_parameter": 1.42, "slope_cm-1_per_GPa": 6.1, "kinetic_energy_and_motion": "P 82%, In 18%; stretches In–P"}, {"frequency_cm-1": 336, "symmetry": "B1", "allowed_in": "neither Raman nor infrared", "gruneisen_parameter": 1.33, "slope_cm-1_per_GPa": 6.4, "kinetic_energy_and_motion": "P 98%; stretches In–P"}], "bulk_modulus_GPa": 70, "percent_change_of_axes_for_1_percent_of_volume": {"a": 0.34, "c": 0.32}}, "measured": ["Measured on InP (F-43m): bulk modulus 72.47 GPa.", "Measured on InP (cubic, F-43m): bulk modulus 71 GPa."], "structure": {"cell": {"a": 4.155, "c": 6.82}, "sites": [["In", "2b", "1/3", "2/3", 0], ["P", "2b", "1/3", "2/3", 0.3745]], "relaxed_in": "r²SCAN+rVV10", "starting_structure": "a calculated one from the Open Quantum Materials Database"}, "ground_state": {"method": "r²SCAN+rVV10", "program": "dft", "energy_above_hull_meV_per_atom": 0, "magnetic_order": "none"}, "notes_on_the_results": {"notes": ["A separate calculation of its harmonic spectrum, by frozen waves, found no imaginary mode at its own wavevectors."]}, "run_times": {"this_property": ["r²SCAN+rVV10 relaxation in a fixed cell, 5 runs (4 atoms, 486 k-points): from 9 s (1 step) to 17 s (3 steps) on 4 vCPUs (AMD EPYC), summing to 59 s.", "r²SCAN+rVV10 finite-difference Γ-point phonons with their ground state, 4 runs (4 atoms): from 12 s (320 k-points) to 35 s (1,152 k-points) on 16 vCPUs (AMD EPYC), summing to 91 s.", "Together these used 28 vCPU-minutes."]}}